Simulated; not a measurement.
{"formula": "PrNi2", "space_group": "Fd-3m", "property": "relaxed structure and formation energy", "method": {"name": "r²SCAN", "program": "our DFT code", "known_error": "On compounds of trivalent lanthanides with 4f in the core in our tests, it missed measured volumes by 1.5% and five formation enthalpies by 0.1 eV per atom on average. Its competing phases and elements may have used one too. Put on one zero, their energies agreed within 0.13 meV per atom in nine of ten, but about one magnetic run in fifty ended in another state."}, "notes": ["A learned potential took the relaxation's first steps, and DFT finished it. No distortion of lower symmetry was looked for, except any that an order of spins or orbitals brings, so the crystal may be unstable against one.", "The hull is built from a list of measured and predicted phases of these elements, in the same method. Most of those were relaxed by a learned potential and then loosely by DFT, which in a few left the potential's cell as it was.", "The states at the Fermi level are averaged over about 0.1 eV.", "The formation energy is relative to double hcp Pr and ferromagnetic fcc Ni.", "A real form can lie above another if it is made at high pressure or temperature. DFT can also misrank two forms, as r²SCAN puts rutile above anatase, and hcp Co above bcc.", "Pr is calculated as trivalent, with its 4f electrons held in the core, so their moment and levels are left out. Its PAW file is pslibrary's, regenerated with an added f projector that was set by agreement with VASP.", "Holding 4f in the core leaves false steps in formation energy from one lanthanide to the next. The energy above the hull mostly cancels these steps. A frozen 4f shell overstates the lanthanides' contraction. In our r²SCAN tests against measured cells, insulators' volumes were typically 2% too large with Pr or Nd and 1 to 2% too small with Dy to Tm, against 0.5% too large with Y, La or Lu."], "values": {"formation_energy_eV_per_atom": -0.216, "energy_above_hull_meV_per_atom": 32, "band_gap_eV": 0.0, "states_at_fermi_level_per_eV_per_atom": 0.43, "unenhanced_sommerfeld_coefficient_mJ_per_K2_per_mol_of_atoms": 1.0, "density_g_per_cm3": 8.82, "volume_Å3_per_atom": 16.21, "magnetic_order_without_4f_moments": "none", "dimensions_of_bonding": 3, "is_polar": false, "nearest_neighbours_Å": {"Ni–Ni": 2.58, "Pr–Ni": 3.03}, "neighbours": {"Pr": "12 Ni at 3.03 Å and 4 Pr at 3.16 Å", "Ni": "6 Ni at 2.58 Å and 6 Pr at 3.03 Å [icosahedron]"}, "lowest_mixture_of_other_formulas": [{"formula": "Pr2Ni3", "space_group": "Cmcm", "share_of_atoms": 0.625, "formation_energy_eV_per_atom": -0.241, "structure_is_from": "Alexandria"}, {"formula": "Pr2Ni7", "space_group": "R-3m", "share_of_atoms": 0.375, "formation_energy_eV_per_atom": -0.231, "structure_is_from": "the Materials Project"}], "energy_above_that_mixture_meV_per_atom": 22}, "measured": ["Measured: volume 16.10 Å³/atom (diffraction).", "Measured: volume 16.01 Å³/atom (diffraction)."], "structure": {"origin_choice": 2, "cell": {"a": 7.301}, "sites": [["Pr", "8a", 0.125, 0.125, 0.125], ["Ni", "16d", 0.5, 0.5, 0.5]], "relaxed_in": "r²SCAN", "before_relaxation": {"source": "a calculated one from the Materials Project", "space_group": "Fd-3m", "origin_choice": 2, "cell": {"a": 7.289}, "sites": [["Pr", "8a", 0.125, 0.125, 0.125], ["Ni", "16d", 0.5, 0.5, 0.5]]}}, "notes_on_the_results": {"notes": ["The crystal lies 32 meV per atom above another structure of this formula, one from Alexandria in space group P6/mmm. That structure has a formation energy of −0.248 eV per atom and 18.7 Å³ per atom, and is listed with 3 atoms in its primitive cell. On its own mesh of k-points, that structure's gap is zero in r²SCAN.", "The relaxed crystal is itself among the listed phases, one from the Materials Project, and the Materials Project or the COD lists a sample in its space group.", "No lower state came from starting with parallel spins."]}, "run_times": {"relaxation_and_ground_state": ["The learned potential PET-OMat, first guess at the structure, which DFT may not use (6 atoms): 8 s on 4 vCPUs (AMD EPYC).", "Our DFT code, r²SCAN single point, 5 runs (6 atoms): from 6 s (7×7×7 k-mesh, light settings) to 11 s (5×5×5 k-mesh, spin-polarised) on 4 vCPUs (AMD EPYC), summing to 42 s.", "Our DFT code, r²SCAN relaxation (6 atoms, 7×7×7 k-mesh, 4 steps): 7 s on 4 vCPUs (AMD EPYC).", "Our DFT code, r²SCAN single point with band energies (6 atoms, 8×8×8 k-mesh, bands at 96 k-points): 14 s on 4 vCPUs (AMD EPYC).", "Together these used 4.7 vCPU-minutes."]}}